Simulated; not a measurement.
{"material": "amorphous SiO₂/largely crystalline HfO₂ with an oxide layer of Zr, at 10.9×10¹⁴ cations/cm²", "family": "thinner and thicker dipole layers between amorphous silica and largely crystalline hafnia", "design": {"dopant": "Zr", "codopant": null, "share": 50, "cations": 12}, "added_cations_1e14_per_cm2": {"Zr": 10.88}, "method": "Learned potentials made this structure. NEP89 quenched the two films, and PET-MAD relaxed them, and then, with every mass set to 25 u, melted the middle of the stack at 5000 K, held it at 3200 K for 4.5 ps, cooled it to 1400 K in 9 ps and then to 100 K, and relaxed it. r²SCAN at 500 eV (PAW, Γ point, dipole correction) then relaxed it for up to 12 steps, towards 0.12 eV/Å. Atoms tagged 0 stayed where the potentials put them, and those tagged 2 moved as one body. The undoped stacks' and crystalline oxides' values were calculated beforehand in the DFT code, with the same PAW files. A threshold shift is the vacuum step of a blank, which is the same stack with a layer of HfO₂, less this stack's. The blank's layer has as many cations as this one. What HSE06 adds to the blank is taken from a blank with eight. No cell was tested for whether bonds still join the silica to the hafnia.", "check_against_measurements": "At this dose the method failed its check. With La, Al and Y, mean shifts from the blank were 0.37 V off, where predicting no shift gives 0.29, though the three came out in the measured order. From the stack with no layer, which wasn't the check's zero, they were 0.20 V off. The measured values were interpolated or scaled from other doses, and the other elements and quantities are unchecked at this one. No measured shift was compared for Zr.", "limits": "There is no silicon channel, gate metal or fixed charge, and the layer was put at the interface by hand. The potentials have no explicit long-range electrostatics. PET-MAD's energies favour large dipoles more than r²SCAN's do, so it probably exaggerates differences between layers. The slab's free faces can set its gap. The melt's height is fixed by an assumed volume for each oxide, which the added thickness mostly repeats.", "note": "This is one small glass. Its step scatters from glass to glass by 0.6 to 1.2 V, depending on the layer, so only the mean of many is a prediction. A state's shares are as the DFT code divides it among the atoms, and another division would give other shares.", "zero_of_the_shifts": "The blank only adds HfO₂ to HfO₂, which should shift nothing, yet its vacuum step lies 0.41 ± 0.05 V from that of the stack with no layer, for an unknown cause. So the zero of these shifts is unsure by about that much, and those from the blank were mostly more negative than the measured ones. This layer's mean shift is negative from the blank and positive from the stack with no layer, so the calculation doesn't show which way it moves a threshold.", "threshold_shift_of_all_cells_V": {"mean": -0.118, "standard_error": 0.066, "cells": 128, "mean_from_the_stack_with_no_layer": 0.292}, "r2SCAN": {"vacuum_step_hafnia_less_silica_eV": -1.864, "slab_gap_eV": 3.638, "highest_filled_state_shares": {"O": 0.94, "Si": 0.03, "Hf": 0.0, "Zr": 0.03}, "lowest_empty_state_shares": {"O": 0.31, "Si": 0.0, "Hf": 0.11, "Zr": 0.57}, "threshold_shift_V": -0.052, "largest_force_left_eV_per_angstrom": 0.106, "dopants": {"Zr": {"effective_coordination_number": 5.33, "oxygen_bond_angstrom": 2.085, "share_of_its_oxygens_on_Si": 0.37, "share_of_its_oxygens_on_Hf": 0.51}}, "Si_O_Si_bridges": 39, "oxygens_on_one_Si": 18, "O_O_bonds": 0}, "structure_from_the_learned_potentials": {"cell_angstrom": [10.5, 10.5, 31.0], "elements": "O Si Si Si O O O Si O O O Si Si O Si O Si Si Si O Si O O Si O O O Si Si O O O O O Si O O Si O O Si O O O O Si O O Si O O O O Si O Si O O O Si Si O O Si O O O O O O O O O O O O O O O Hf O O O Hf O O O Hf O O Hf O Hf O O O O Hf O O O Hf O O Hf O O Hf Hf Hf O O O Hf O Hf O O O O O Hf Hf Hf Hf O O O Hf Hf O O Hf O O O Hf Hf Hf O Hf O O O O Zr Zr O O O O O O O O O O Zr Zr O O O Zr Zr O O O O O Zr O Zr Zr Zr O Zr Zr O O O", "tags": "001111000001101110010001101001100011101001111100110101001111100011011110122121111112121212212111211222211221211221212212121221111222122211212221111111111111111111111111111111111111", "positions_angstrom": [[3.377, 3.662, 6.13], [4.443, 4.417, 7.114], [7.238, 6.739, 9.249], [2.649, 8.364, 14.076], [5.739, 5.976, 12.987], [1.625, 6.074, 12.389], [4.053, 10.207, 8.579], [3.452, 9.07, 7.576], [10.32, 10.194, 5.944], [0.429, 7.787, 7.227], [9.6, 4.135, 7.442], [0.834, 4.924, 13.165], [5.086, 0.3, 9.686], [0.727, 4.237, 5.486], [7.73, 7.456, 15.235], [5.417, 1.907, 9.524], [2.324, 7.207, 11.454], [1.226, 7.245, 8.576], [0.24, 4.218, 8.56], [8.221, 3.496, 14.801], [5.361, 7.169, 7.059], [0.87, 9.965, 8.399], [9.397, 2.346, 5.453], [5.226, 5.831, 11.429], [0.782, 1.128, 10.284], [4.699, 8.564, 6.672], [7.864, 3.606, 11.652], [9.644, 3.925, 5.855], [10.428, 0.563, 9.074], [2.538, 8.478, 12.46], [9.046, 10.439, 9.588], [4.219, 6.012, 6.991], [7.773, 5.666, 8.086], [6.551, 6.678, 6.066], [0.532, 0.937, 11.884], [4.228, 1.967, 13.147], [10.101, 3.767, 9.981], [0.819, 9.331, 6.899], [9.241, 10.173, 17.964], [2.749, 7.837, 8.414], [1.814, 3.294, 6.333], [6.648, 6.158, 10.647], [10.285, 10.174, 12.457], [3.498, 7.017, 14.487], [5.836, 4.572, 16.837], [3.487, 1.345, 11.857], [6.019, 4.172, 6.722], [0.948, 5.666, 8.672], [7.855, 9.519, 10.169], [6.451, 9.984, 9.487], [9.992, 1.498, 7.82], [8.215, 7.977, 9.631], [1.41, 1.772, 5.923], [4.48, 3.174, 9.976], [2.364, 9.515, 6.448], [7.235, 5.285, 6.576], [3.851, 6.653, 11.079], [2.035, 0.966, 12.502], [1.267, 7.549, 10.246], [9.46, 3.524, 11.457], [6.841, 3.858, 17.88], [4.112, 3.984, 8.639], [5.928, 7.349, 8.586], [10.37, 1.303, 6.239], [5.031, 4.253, 11.058], [10.006, 2.187, 12.177], [1.483, 3.366, 7.931], [7.096, 0.935, 14.237], [4.341, 0.157, 11.141], [9.855, 4.782, 12.461], [3.217, 2.478, 10.706], [8.346, 4.826, 5.46], [0.187, 6.76, 19.806], [3.464, 5.297, 23.729], [10.463, 0.046, 23.726], [8.565, 3.931, 21.226], [6.962, 7.824, 23.539], [0.016, 6.163, 17.046], [0.488, 5.216, 14.743], [3.438, 8.105, 21.508], [5.2, 1.397, 21.868], [1.704, 1.438, 21.77], [1.71, 8.004, 17.535], [10.464, 3.823, 25.115], [8.732, 1.461, 21.834], [8.712, 2.529, 25.486], [10.456, 1.385, 19.859], [1.713, 1.16, 24.009], [7.2, 2.406, 17.259], [5.212, 7.782, 25.495], [3.464, 3.822, 25.112], [8.248, 4.765, 17.988], [5.215, 1.159, 24.009], [8.921, 6.703, 21.834], [3.105, 4.539, 15.319], [6.99, 6.061, 20.521], [3.462, 2.57, 23.526], [3.441, 2.79, 21.41], [3.35, 4.219, 19.886], [1.717, 4.969, 25.546], [3.463, 0.044, 23.723], [8.713, 6.415, 24.026], [1.712, 2.529, 25.48], [5.038, 6.68, 21.86], [0.012, 8.088, 21.443], [8.714, 10.226, 25.543], [10.464, 5.299, 23.734], [6.917, 2.776, 21.358], [10.462, 9.079, 25.122], [1.743, 0.191, 20.056], [3.272, 6.744, 19.92], [5.213, 2.528, 25.481], [10.456, 2.574, 23.528], [3.619, 7.874, 18.206], [5.214, 4.968, 25.545], [7.042, 7.904, 21.379], [10.454, 7.826, 23.54], [8.71, 7.783, 25.501], [3.461, 9.335, 19.799], [6.962, 2.572, 23.527], [1.854, 1.431, 15.578], [8.713, 1.162, 24.012], [8.9, 5.55, 19.922], [5.215, 6.411, 24.023], [6.965, 3.821, 25.114], [1.74, 9.268, 21.664], [5.499, 6.973, 18.677], [1.681, 3.93, 21.803], [1.775, 6.418, 15.93], [3.463, 9.077, 25.118], [6.965, 5.297, 23.731], [1.714, 10.224, 25.54], [10.396, 2.783, 21.367], [5.212, 10.224, 25.541], [1.71, 7.783, 25.493], [8.715, 4.97, 25.547], [5.082, 5.414, 20.202], [1.699, 5.317, 20.375], [6.963, 9.077, 25.121], [1.694, 6.692, 21.918], [1.713, 6.412, 24.023], [6.964, 0.044, 23.726], [3.461, 7.822, 23.538], [8.691, 9.206, 21.441], [8.425, 7.45, 18.997], [8.752, 0.137, 19.958], [8.538, 10.232, 13.501], [7.698, 9.745, 11.724], [3.586, 6.347, 16.945], [6.969, 1.275, 19.955], [10.265, 2.959, 16.776], [9.717, 0.28, 15.198], [3.31, 9.639, 14.824], [5.204, 3.932, 21.665], [4.473, 1.772, 15.934], [4.815, 9.399, 17.495], [7.896, 8.46, 14.051], [2.919, 2.731, 14.456], [9.438, 4.573, 16.132], [8.198, 5.971, 14.794], [5.736, 3.932, 14.308], [3.535, 1.368, 19.91], [4.841, 5.629, 15.308], [0.048, 1.002, 16.716], [1.251, 7.984, 14.834], [6.265, 3.817, 19.404], [1.806, 0.275, 17.896], [1.678, 3.575, 13.142], [6.223, 7.316, 15.902], [5.214, 0.131, 20.252], [6.8, 9.3, 19.622], [7.401, 4.641, 13.318], [6.44, 2.314, 15.368], [6.784, 8.199, 17.848], [0.08, 4.234, 19.846], [10.146, 8.098, 18.007], [3.344, 0.244, 16.442], [5.268, 9.165, 21.641], [0.152, 9.284, 19.752], [8.505, 8.01, 16.571]]}, "structure_after_r2SCAN": {"cell_angstrom": [10.5, 10.5, 31.0], "elements": "O Si Si Si O O O Si O O O Si Si O Si O Si Si Si O Si O O Si O O O Si Si O O O O O Si O O Si O O Si O O O O Si O O Si O O O O Si O Si O O O Si Si O O Si O O O O O O O O O O O O O O O Hf O O O Hf O O O Hf O O Hf O Hf O O O O Hf O O O Hf O O Hf O O Hf Hf Hf O O O Hf O Hf O O O O O Hf Hf Hf Hf O O O Hf Hf O O Hf O O O Hf Hf Hf O Hf O O O O Zr Zr O O O O O O O O O O Zr Zr O O O Zr Zr O O O O O Zr O Zr Zr Zr O Zr Zr O O O", "tags": "001111000001101110010001101001100011101001111100110101001111100011011110122121111112121212212111211222211221211221212212121221111222122211212221111111111111111111111111111111111111", "positions_angstrom": [[3.377, 3.662, 6.13], [4.443, 4.417, 7.114], [7.237, 6.73, 9.24], [2.693, 8.264, 14.042], [5.752, 5.899, 12.97], [1.626, 5.998, 12.318], [4.053, 10.207, 8.579], [3.452, 9.07, 7.576], [10.32, 10.194, 5.944], [0.429, 7.787, 7.227], [9.6, 4.135, 7.442], [0.872, 4.829, 13.094], [5.121, 0.28, 9.651], [0.727, 4.237, 5.486], [7.804, 7.328, 15.141], [5.445, 1.887, 9.494], [2.333, 7.155, 11.42], [1.226, 7.245, 8.576], [0.24, 4.218, 8.56], [8.266, 3.357, 14.682], [5.361, 7.169, 7.059], [0.87, 9.965, 8.399], [9.397, 2.346, 5.453], [5.238, 5.784, 11.407], [0.815, 1.125, 10.263], [4.699, 8.564, 6.672], [7.883, 3.492, 11.59], [9.644, 3.925, 5.855], [10.428, 0.563, 9.074], [2.565, 8.412, 12.435], [9.058, 10.438, 9.599], [4.219, 6.012, 6.991], [7.773, 5.666, 8.086], [6.551, 6.678, 6.066], [0.577, 0.868, 11.85], [4.283, 1.893, 13.104], [10.129, 3.714, 9.972], [0.819, 9.331, 6.899], [9.307, 10.027, 17.875], [2.749, 7.837, 8.414], [1.814, 3.294, 6.333], [6.658, 6.123, 10.635], [10.348, 10.069, 12.366], [3.527, 6.9, 14.412], [5.917, 4.476, 16.752], [3.531, 1.282, 11.817], [6.019, 4.172, 6.722], [0.948, 5.666, 8.672], [7.868, 9.497, 10.139], [6.482, 9.967, 9.433], [9.992, 1.498, 7.82], [8.23, 7.955, 9.624], [1.41, 1.772, 5.923], [4.499, 3.142, 9.949], [2.364, 9.515, 6.448], [7.235, 5.285, 6.576], [3.86, 6.592, 11.05], [2.082, 0.9, 12.475], [1.264, 7.544, 10.241], [9.481, 3.42, 11.427], [6.907, 3.721, 17.77], [4.112, 3.984, 8.639], [5.928, 7.349, 8.586], [10.37, 1.303, 6.239], [5.062, 4.203, 11.045], [10.022, 2.09, 12.172], [1.483, 3.366, 7.931], [7.131, 0.717, 14.247], [4.397, 0.108, 11.112], [9.873, 4.677, 12.43], [3.249, 2.424, 10.681], [8.346, 4.826, 5.46], [0.269, 6.6, 19.693], [3.554, 5.135, 23.603], [10.553, -0.116, 23.6], [8.647, 3.754, 21.092], [7.053, 7.662, 23.413], [0.076, 6.011, 16.975], [0.547, 5.108, 14.676], [3.524, 7.943, 21.389], [5.28, 1.231, 21.741], [1.794, 1.271, 21.655], [1.794, 7.836, 17.469], [10.554, 3.661, 24.989], [8.827, 1.291, 21.714], [8.802, 2.367, 25.36], [10.545, 1.236, 19.737], [1.804, 0.997, 23.882], [7.25, 2.268, 17.147], [5.303, 7.619, 25.368], [3.554, 3.659, 24.985], [8.323, 4.602, 17.889], [5.305, 0.996, 23.883], [9.013, 6.53, 21.715], [3.164, 4.431, 15.248], [7.08, 5.878, 20.424], [3.552, 2.408, 23.399], [3.536, 2.628, 21.277], [3.443, 4.064, 19.772], [1.808, 4.807, 25.419], [3.554, -0.119, 23.597], [8.804, 6.253, 23.9], [1.803, 2.367, 25.353], [5.116, 6.512, 21.737], [0.097, 7.92, 21.325], [8.804, 10.064, 25.416], [10.554, 5.137, 23.607], [6.99, 2.62, 21.229], [10.553, 8.916, 24.995], [1.82, 0.024, 19.952], [3.352, 6.589, 19.792], [5.304, 2.366, 25.355], [10.546, 2.412, 23.402], [3.71, 7.742, 18.112], [5.304, 4.806, 25.418], [7.136, 7.74, 21.242], [10.545, 7.664, 23.414], [8.801, 7.62, 25.375], [3.533, 9.184, 19.704], [7.052, 2.41, 23.4], [1.92, 1.321, 15.541], [8.803, 1.0, 23.885], [8.983, 5.386, 19.799], [5.306, 6.248, 23.896], [7.055, 3.659, 24.988], [1.822, 9.097, 21.561], [5.599, 6.87, 18.603], [1.771, 3.76, 21.676], [1.851, 6.291, 15.863], [3.554, 8.915, 24.992], [7.056, 5.135, 23.605], [1.805, 10.062, 25.414], [10.477, 2.62, 21.237], [5.303, 10.062, 25.414], [1.801, 7.62, 25.367], [8.806, 4.808, 25.42], [5.169, 5.265, 20.076], [1.786, 5.148, 20.257], [7.054, 8.914, 24.994], [1.788, 6.52, 21.797], [1.804, 6.25, 23.897], [7.055, -0.118, 23.6], [3.552, 7.66, 23.411], [8.78, 9.032, 21.342], [8.499, 7.3, 18.909], [8.832, -0.03, 19.861], [8.611, 10.096, 13.439], [7.691, 9.713, 11.695], [3.69, 6.228, 16.85], [7.05, 1.125, 19.837], [10.311, 2.827, 16.676], [9.805, 0.144, 15.121], [3.38, 9.513, 14.811], [5.29, 3.774, 21.549], [4.53, 1.683, 15.864], [4.915, 9.313, 17.463], [8.047, 8.282, 13.926], [2.952, 2.626, 14.4], [9.491, 4.437, 16.024], [8.24, 5.825, 14.74], [5.787, 3.822, 14.224], [3.62, 1.215, 19.779], [4.91, 5.524, 15.209], [0.117, 0.87, 16.644], [1.297, 7.87, 14.796], [6.338, 3.656, 19.292], [1.869, 0.115, 17.817], [1.724, 3.484, 13.068], [6.288, 7.23, 15.791], [5.3, -0.034, 20.11], [6.92, 9.16, 19.53], [7.431, 4.546, 13.235], [6.489, 2.182, 15.263], [6.873, 8.101, 17.748], [0.164, 4.077, 19.733], [10.227, 7.931, 17.912], [3.425, 0.152, 16.402], [5.36, 8.996, 21.504], [0.224, 9.132, 19.652], [8.578, 7.88, 16.478]]}, "run_times": ["melt and quench of 2 cells with the learned potential PET-MAD, 64 runs (180 atoms): 3,702 to 5,894 s each on 4 vCPUs (AMD EPYC, Intel Xeon).", "r²SCAN relaxation, 128 runs (180 atoms): 91 to 1,520 s each on 16 vCPUs (AMD EPYC, Intel Xeon).", "HSE06 single point, 4 runs (180 atoms): 464 to 622 s each on 16 vCPUs (AMD EPYC)."]}